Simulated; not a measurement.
{"formula": "Gd3CuSiS7", "space_group": "P6_3", "property": "Mössbauer parameters", "of": {"nucleus": "155Gd"}, "method": {"name": "r²SCAN", "program": "dft", "known_error": "In our tests its isomer shifts missed 17 measured ones by 0.02 mm/s on average, of a range of 0.7."}, "notes": ["The parameters are for atoms at rest. Velocities are for the γ ray of 86.5 keV. The coupling is eQVzz, for the ground level's tabulated quadrupole moment Q of +1270 mb (Stone, IAEA, INDC(NDS)-0833, 2021).", "The isomer shift is against a source in SmPd₃, from the density at the nucleus by a straight line that is fitted to the measured shifts of 17 sites. Thirteen of those sites are in closely related silicides, and none is in an oxide. In our tests on three metals, Vzz was 0.4 to 1.6 times the measured one.", "Spin–orbit coupling is left out, which can move the gradients at and beside Gd. In our tests it moved some heavy elements' by next to nothing, and Bi's in Bi₂Se₃ by over half.", "The gradients are those of the magnetic state, whose order, uneven filling of the orbitals or slight distortion can give a site a gradient or an asymmetry that the structure's symmetry forbids.", "Where the asymmetry is near 1, the signs and Vzz's axis say little.", "The remaining notes are on the crystal's structure and ground state.", "The gap in r²SCAN is typically 20 to 30% too narrow, by our tests.", "r²SCAN can choose the wrong magnetic order, or give one to a crystal that really has none."], "caution": "The crystal's structure or ground state is in some doubt; see the notes after the results.", "values": {"sites": {"Gd": {"isomer_shift_mm_per_s": 0.62, "quadrupole_coupling_mm_per_s": -4.63, "Vzz_1e21_V_per_m2": -10.5, "asymmetry": 0.84, "Vzz_axis": "at 48° to its shortest bond (to S)"}}}, "structure": {"cell": {"a": 9.976, "c": 5.72}, "sites": [["Gd", "6c", 0.1271, 0.3571, 0], ["Cu", "2a", 0, 0, 0.4634], ["Si", "2b", "1/3", "2/3", 0.5888], ["S", "2b", "1/3", "2/3", 0.2217], ["S", "6c", 0.0911, 0.2544, 0.4771], ["S", "6c", 0.1088, 0.5851, 0.7349]], "relaxed_in": "r²SCAN", "starting_structure": "a calculated one from the Materials Project"}, "ground_state": {"method": "r²SCAN", "program": "dft", "energy_above_hull_meV_per_atom": 0, "magnetic_order": "ferrimagnetic", "kind_of_order_is_decided_in_this_method": false}, "notes_on_the_results": {"notes": ["No hyperfine field is given, since in our tests at Eu and Gd its contact part was 3 to 8 times the whole measured field.", "The remaining notes are on the crystal's structure and ground state.", "The magnetic order is undecided, since the lowest states are too close to rank with confidence.", "The gap depends on the order: in r²SCAN and on the same k-points, another state, with opposed spins and no net moment, has a gap that is 0.05 eV wider."]}, "run_times": {"this_property": ["r²SCAN single point with electric field gradients (24 atoms, 128 k-points, spin-polarised): 6.6 min on 16 vCPUs (AMD EPYC)."]}}